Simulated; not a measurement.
{"formula": "NaOs2Br8", "space_group": "P-1", "property": "altermagnetism and spin splitting", "method": {"name": "r²SCAN+rVV10", "program": "dft", "known_error": "Its classing of a given order agreed with a second analysis for all 137 antiferromagnets in our tests, so it is as sure as the calculated order and structure."}, "notes": ["These values belong to the calculated collinear order, which may well not be the real one, and another order would have others.", "The values leave out spin–orbit coupling.", "The remaining notes are on the crystal's structure and ground state.", "r²SCAN+rVV10 can choose the wrong magnetic order, or give one to a crystal that really has none."], "caution": "The crystal's structure or ground state is in some doubt; see the notes after the results.", "structure": {"cell": {"a": 7.236, "b": 6.801, "c": 6.784, "alpha": 88.2, "beta": 106.71, "gamma": 106.06}, "sites": [["Na", "1a", 0, 0, 0], ["Os", "2i", 0.4488, 0.8317, 0.9569], ["Br", "2i", 0.138, 0.7888, 0.6767], ["Br", "2i", 0.237, 0.6884, 0.1756], ["Br", "2i", 0.2909, 0.296, 0.8034], ["Br", "2i", 0.3904, 0.1951, 0.3063]], "relaxed_in": "r²SCAN+rVV10", "starting_structure": "a calculated one from the Alexandria database"}, "values": {"is_altermagnet": false, "largest_spin_moment_within_a_sphere_μB": 0.25}, "ground_state": {"method": "r²SCAN+rVV10", "program": "dft", "energy_above_hull_meV_per_atom": 23, "magnetic_order": "antiferromagnetic"}, "notes_on_the_results": {"notes": ["In the calculated order, spins are parallel out to 4.76 Å, and opposed in all of the Os–Os pairs at 6.71 Å and in all at 6.78 Å. The real crystal's pattern can be another.", "It isn't an altermagnet, since a translation takes one spin's atoms to the other's, which makes the two spins' bands the same at every k-point. None of the orders that were searched is one.", "The remaining notes are on the crystal's structure and ground state.", "The crystal's relaxation moved far from the starting structure.", "In r²SCAN+rVV10, a gap as narrow as this crystal's is often half the real one, or less."]}}